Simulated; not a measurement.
{"formula": "BiCuSe3", "space_group": "C2/m", "property": "electric field gradients and quadrupole couplings", "method": {"name": "r²SCAN+rVV10", "program": "dft", "known_error": "In our tests on 74 crystals, 83 quadrupole couplings of various elements lay typically 10% from the measured ones, and within 25% four times in five, though small ones can be far off."}, "notes": ["The gradients are for atoms at rest. Vzz is the tensor's principal value of largest size. A coupling is the size of eQVzz/h, for the isotope's tabulated quadrupole moment Q (Stone, IAEA, INDC(NDS)-0833, 2021, and for Bi arXiv:2503.19488). A site's number counts its element's sites in the structure's order. The gradients are calculated with harder PAW data than usual, which can change the gradients at elements other than Bi by about a tenth.", "Spin–orbit coupling is left out, which can move the gradients at and beside Bi. In our tests it moved some heavy elements' by next to nothing, and Bi's in Bi₂Se₃ by over half."], "caution": "Some of these results are doubtful; see the notes after them.", "values": {"sites": {"Bi": {"Vzz_1e21_V_per_m2": -13.9, "asymmetry": 0.91, "Vzz_axis": "at 37° to its shortest bond (to Se)", "isotope": "209Bi", "quadrupole_coupling_size_MHz": 142, "highest_NQR_line_MHz": 22.0}, "Cu": {"Vzz_1e21_V_per_m2": -2.82, "asymmetry": 0.29, "isotope": "63Cu", "quadrupole_coupling_size_MHz": 15.0, "highest_NQR_line_MHz": 7.6}, "Se1": {"Vzz_1e21_V_per_m2": -6.13, "asymmetry": 0.9}, "Se2": {"Vzz_1e21_V_per_m2": 4.21, "asymmetry": 0.88}, "Se3": {"Vzz_1e21_V_per_m2": 43.0, "asymmetry": 0.28}}}, "structure": {"cell": {"a": 15.042, "b": 4.71, "c": 7.831, "beta": 106.26}, "sites": [["Bi", "4i", 0.1417, 0, 0.3237], ["Cu", "4i", 0.3419, 0, 0.1136], ["Se", "4i", 0.1776, 0, 0.9791], ["Se", "4i", 0.3373, 0, 0.4369], ["Se", "4i", 0.4958, 0, 0.847]], "relaxed_in": "r²SCAN+rVV10", "starting_structure": "a calculated one from the Alexandria database"}, "ground_state": {"method": "r²SCAN+rVV10", "program": "dft", "energy_above_hull_meV_per_atom": 137, "magnetic_order": "none"}, "notes_on_the_results": {"notes": ["By Löwdin's projections, Bi's p orbital along the axis of Vzz holds 0.79 electrons, and the two across it 0.77 each on average. These counts move charge from anions to cations, so they compare only between sites with like neighbours, and to about 0.03 electron. In our tests an imbalance of under 0.2 electron followed the gradient poorly.", "At Cu, Se1, Se2 and Se3, a coarser mesh of k-points may change the gradient by up to a quarter, or by 0.04 × 10²¹ V/m² where it is small.", "Where the asymmetry is near 1, Vzz's sign and axis say little."]}, "run_times": {"this_property": ["r²SCAN+rVV10 single point with electric field gradients, 2 runs (10 atoms, 800 eV cutoff): 64 s (784 k-points) and 2.2 min (1,617 k-points) on 16 vCPUs (AMD EPYC).", "r²SCAN+rVV10 single point (10 atoms, 392 k-points): 24 s on 16 vCPUs (AMD EPYC).", "Together these used 59 vCPU-minutes."]}}